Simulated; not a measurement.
{"formula": "SbSeBr", "space_group": "Pnma", "property": "orbital make-up of the electronic states", "method": {"name": "r²SCAN+rVV10, with Löwdin's projections of the states", "program": "our DFT code", "known_error": "In our tests on 61 crystals, our DFT code and VASP agreed within 0.05 eV on a centre and 1 point on a share nine times in ten, but another choice of orbitals often changes a share by 10 to 60% of itself, and typically moves a centre by 0.1 eV, or by 0.3 for an early metal's d and 0.7 for a metal's p."}, "notes": ["Our DFT code projects the states on free atoms' orbitals, made orthogonal by Löwdin's method, and our own script averages over energy, so counts and shares are approximate.", "A shell's centre is the mean energy of the middle 80% of its filled states, over all its element's atoms, and its marks are the means around their 10% and 90% points. Its count includes its share of the bonds, so a formally empty shell has one too.", "Energies are from the valence-band top, and states are counted down to −17 eV. A shell may have gaps between its marks, so its centre is a mean and needn't be a level. Weight in a distant band can pull a mark far out, and the centre too.", "The shares of the highest filled and the lowest empty state are means over any states that are degenerate with them. Those within 0.3 eV can differ, since a flatter band nearby can outweigh that state.", "The rest of the states lies in shells that aren't named, such as most elements' outer s, or in no orbital, as between the atoms.", "These states are calculated without spin–orbit coupling, which would split Br 4p, Sb 5p and Se 4p.", "The remaining notes are on the crystal's structure and ground state.", "The gap in r²SCAN+rVV10 is typically 20 to 30% too narrow, by our tests."], "caution": "The crystal's structure or ground state is in some doubt; see the notes after the results.", "values": {"filled_shells": {"Sb 5s": {"electrons_per_atom": 1.9, "centre_eV": -7.91, "lower_mark_eV": -11.8, "upper_mark_eV": -1.1}, "Sb 5p": {"electrons_per_atom": 2.4, "centre_eV": null, "lower_mark_eV": null, "upper_mark_eV": -1.3}, "Se 4p": {"electrons_per_atom": 4.4, "centre_eV": -2.33, "lower_mark_eV": null, "upper_mark_eV": -0.6}, "Br 4p": {"electrons_per_atom": 5.4, "centre_eV": -2.13, "lower_mark_eV": -4.1, "upper_mark_eV": -0.7}}, "shares_within_0.3_eV_of_the_valence_band_top_percent": {"Se 4p": 44, "Br 4p": 32, "Sb 5s": 13, "Sb 5p": 10, "the rest": 1}, "shares_within_0.3_eV_of_the_conduction_band_bottom_percent": {"Sb 5p": 63, "Se 4p": 19, "Br 4p": 6, "Sb 5s": 3, "the rest": 9}, "shares_of_the_highest_filled_state_percent": {"Br 4p": 44, "Se 4p": 35, "Sb 5s": 11, "Sb 5p": 8, "the rest": 2}, "shares_of_the_lowest_empty_state_percent": {"Sb 5p": 67, "Se 4p": 14, "Br 4p": 4, "Sb 5s": 3, "the rest": 12}}, "structure": {"cell": {"a": 9.239, "b": 4.05, "c": 9.404}, "sites": [["Sb", "4c", 0.1615, 0.25, 0.0836], ["Se", "4c", 0.0293, 0.25, 0.8351], ["Br", "4c", 0.1591, 0.25, 0.439]], "relaxed_in": "r²SCAN+rVV10", "starting_structure": "a calculated one from the Open Quantum Materials Database"}, "ground_state": {"method": "r²SCAN+rVV10", "program": "our DFT code", "energy_above_hull_meV_per_atom": 10, "magnetic_order": "none"}, "notes_on_the_results": {"notes": ["Part of Sb 5p lies far down, among the s bands, which pull its lower mark down to −10.8 eV, and can pull its centre too, which comes out at −3.75 eV, so neither is given as a value.", "Part of Se 4p lies far down, among the s bands, which pull its lower mark down to −5.9 eV, so that isn't given as a value.", "The remaining notes are on the crystal's structure and ground state.", "The crystal lies 10 meV per atom above another structure of this formula, one from the Materials Project in space group Pnma too but with its atoms arranged differently."]}, "run_times": {"this_property": ["Our DFT code, r²SCAN+rVV10 single point with density of states (12 atoms, 54 k-points, 504-point k-mesh for the density of states): 52 s on 16 vCPUs (Intel Xeon)."]}}